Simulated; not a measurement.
{"formula": "W2NCl8", "space_group": "P-1", "property": "effective masses", "method": {"name": "r²SCAN+U+rVV10 without spin–orbit coupling or phonons, as the bare bands' conductivity masses, averaged over each edge's carriers at 300 K", "program": "The DFT code and BoltzTraP2 26.3.1"}, "notes": ["A carrier's mass is the harmonic mean over directions.", "The distance to the next band is the least at one k-point, among the states within 0.1 eV of the edge.", "A density-of-states mass is that of one band with both spins which would hold as many carriers.", "Spin–orbit coupling on its heavy atoms can change the masses markedly.", "The moments are held in their order, which a real crystal may have lost at 300 K. Another order, even of nearly the same energy, can halve or double a heavy mass.", "Values are capped at 50 mₑ. A heavier mass is only rough, and the interpolation's noise can make it far too light.", "These masses can depend strongly on the U, and with the same U two codes differed by a quarter in one of our tests. Real carriers in such a crystal may hop as small polarons, which are left out.", "Coordinates of k are in the reciprocal axes of the conventional cell.", "The remaining notes are on the crystal's structure and ground state.", "r²SCAN+U+rVV10 can choose the wrong magnetic order, or give one to a crystal that really has none."], "caution": "Some of these results are doubtful; see the notes after them.", "values": {"electron_mass_mₑ": 5.6, "electron_masses_by_direction_mₑ": {"at 6° from c": 2.1, "at 15° from the normal to the bc plane": 24, "at 14° from b": "over 50"}, "electron_density_of_states_mass_mₑ": 6.0, "effective_density_of_conduction_states_at_300_K_per_cm3": 3.7e+20, "conduction_bottom_at": "zone-boundary point k = (0.5, 0, −0.5)", "distance_to_the_next_conduction_band_of_its_spin_eV": 0.3, "distance_to_the_conduction_bottom_of_the_other_spin_eV": 0.45, "hole_mass_mₑ": 3.7, "hole_masses_by_direction_mₑ": {"at 8° from c": 1.6, "at 7° from the normal to the ac plane": 6.2, "at 5° from a": 28}, "hole_density_of_states_mass_mₑ": 3.9, "effective_density_of_valence_states_at_300_K_per_cm3": 1.9e+20, "valence_top_at": "zone-boundary point k = (0.5, −0.5, 0)", "distance_to_the_next_valence_band_of_its_spin_eV": 0.92, "distance_to_the_valence_top_of_the_other_spin_eV": 1.01}, "structure": {"cell": {"a": 6.237, "b": 6.308, "c": 6.953, "alpha": 89.76, "beta": 98.73, "gamma": 97.11}, "sites": [["W", "2i", 0.0528, 0.904, 0.7678], ["N", "1a", 0, 0, 0], ["Cl", "2i", 0.1128, 0.8036, 0.4129], ["Cl", "2i", 0.218, 0.6142, 0.8758], ["Cl", "2i", 0.2803, 0.2954, 0.3115], ["Cl", "2i", 0.3791, 0.1144, 0.7767]], "relaxed_in": "r²SCAN+U+rVV10 (U = 3 eV on W)", "starting_structure": "a calculated one from the Materials Project"}, "ground_state": {"method": "r²SCAN+U+rVV10", "program": "dft", "energy_above_hull_meV_per_atom": 40, "magnetic_order": "ferromagnetic", "kind_of_order_is_decided_in_this_method": false}, "notes_on_the_results": {"notes": ["Electrons, whose edge lies at the zone-boundary point k = (0.5, 0, −0.5): 2.07 mₑ at 6° from c, 24.2 at 15° from the normal to the bc plane and 120 at 14° from b, with a harmonic mean of 5.64. Their density-of-states mass, that of one band with both spins which would hold as many carriers as all their valleys do, is 6.00 mₑ. At the edge's own wavevector, the next band of its spin lies 0.50 eV higher. Among the states within 0.1 eV of the edge, that vertical distance falls to about 0.30 eV. The other spin's edge lies about 0.45 eV higher.", "The remaining notes are on the crystal's structure and ground state.", "The magnetic order is undecided, since the lowest states are too close to rank with confidence.", "Where a spin is spread over several atoms, as here, the gap in r²SCAN+U+rVV10 was mostly from a tenth to nearly all of HSE06's in our tests."], "on_the_method": {"known_error": "We have no test on magnets or on bands as narrow as its electrons' and holes', whose masses depend strongly on the functional and the U, and whose real carriers often hop as small polarons."}}, "run_times": {"this_property": ["r²SCAN+U+rVV10 single point with band energies, 6 runs (11 atoms, 144 k-points, spin-polarised): from 15 s (bands at 1 k-point) to 59 s (bands at 320 k-points) on 16 vCPUs (AMD EPYC), summing to 3.2 min.", "BoltzTraP2, band interpolation and Boltzmann transport (11 atoms, 5 bands, 633 irreducible k-points): 8 s on 4 vCPUs (Intel Xeon).", "Together these used 53 vCPU-minutes."]}}